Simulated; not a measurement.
{"formula": "MnSe2", "space_group": "Pa-3", "property": "relaxed structure and ground state", "method": {"name": "LAK", "program": "VASP 6.6.1", "in_general": "The crystal is relaxed with density functional theory in VASP, a plane-wave PAW code, using LAK, a meta-GGA functional, with spin. DFT starts from a learned potential's guess (PET-MAD or PET-OMat) where that lies near the starting structure, and from the starting structure too where the guess goes far. A few collinear magnetic orders are tried wherever a moment survives, and the relaxation keeps the starting symmetry unless such an order lowers it. All this is at 0 K, for perfectly ordered crystals, without zero-point energy, spin–orbit coupling, a Hubbard U or long-range dispersion forces. VASP gives the energies, forces and stresses, and our own optimiser moves the atoms and the cell, with the stress corrected for the finite cutoff."}, "values": {"volume_Å3_per_atom": 23.33, "density_g_per_cm3": 5.05, "formation_energy_eV_per_atom": -0.646, "band_gap_eV": 0.86, "least_direct_gap_eV": 0.95, "magnetic_order": "antiferromagnetic", "net_spin_moment_μB_per_formula_unit": 0.0, "largest_atomic_spin_moment_μB": 4.45}, "structure": {"cell": {"a": 6.542}, "sites": [["Mn", "4a", 0, 0, 0], ["Se", "8c", 0.3947, 0.3947, 0.3947]], "relaxed_in": "LAK", "starting_structure": "a measured one from the Crystallography Open Database", "before_relaxation": {"space_group": "Pa-3", "cell": {"a": 6.417}, "sites": [["Mn", "4a", 0, 0, 0], ["Se", "8c", 0.393, 0.393, 0.393]]}}, "measured": ["Measured at an unlisted temperature: a = 6.417 Å (Elliott, Journal of the American Chemical Society, 1937; COD 1010097). Cells that old were often given in kX units, and so may be 0.2% too short. The relaxed volume is 6.0% larger. In the measured cell, the relaxed fractional coordinates put every atom within 0.02 Å of its measured place."], "notes_on_the_results": {"notes": ["Relaxed MnSe₂: space group Pa-3, 12 atoms in the primitive cell, 23.33 Å³ per atom, 5.05 g/cm³", "Neighbours: Mn has 6 Se at 2.76 Å [MnSe₆ octahedron, angles 86 to 94°]. Se has 1 Se at 2.39 Å and 3 Mn at 2.76 Å.", "DFT ends in this structure both from the starting structure and from a learned potential's guess.", "Formation energy: −0.646 eV per atom, from antiferromagnetic δ-Mn (space group Im-3m, not its usual form) and trigonal Se (space group P3_121).", "Magnetism: antiferromagnetic, with no net moment. Spins are opposed in 2/3 of the Mn–Mn pairs at 4.63 Å and in none at 6.54 Å. The spins form alternating (100) layers, 3.3 Å apart. The moments within atomic spheres, whose radii are about 0.4 of each atom's shortest bond and so grow with it, are Mn ±4.45 μB.", "This is the lowest state found from seven collinear starts. On the structure relaxed from parallel spins, rougher runs with fewer k-points give the states these energies in meV per Mn, by the share of Mn–Mn pairs that are opposed: 2/3 at 4.65 Å and 1/3 at 6.57 Å, −70; this order (2/3 at 4.65 Å and none at 6.57 Å), −68; half at 4.65 Å and all at 6.57 Å, −57; half at 4.65 Å and 2/3 at 6.57 Å, −56; parallel, 0. With each relaxed and with the full k-points, this state lies 72 meV per Mn below parallel spins. The order that is lowest in the list was relaxed too, and ended clearly higher. In the rougher runs, another order has nearly this one's energy, and a gap in LAK that is about 0.5 eV wider. The list leaves out further states, from −51 up.", "This order strains the crystal by up to 0.3%, which is averaged out in the structure above. Before that averaging, Mn has 6 Se (2 at 2.74 and 4 at 2.77 Å).", "Band gap (LAK): 0.86 eV, indirect, from X to M. The least direct gap is 0.95 eV, at X."]}, "run_times": {"this_calculation": ["VASP, LAK single point, 8 runs (spin-polarised, light settings): from 2.1 min (12 atoms, 3×3×3 k-mesh) to 22 min (24 atoms, 16 k-points) on 4 vCPUs (AMD EPYC), summing to 68 min.", "VASP, LAK single point, 6 runs (spin-polarised): from 2.9 min (12 atoms, 5×5×5 k-mesh) to 7.2 min (12 atoms, 96 k-points) on 16 vCPUs, summing to 27 min.", "The learned potential PET-OMat, finite-difference Hessian to precondition DFT's relaxation, 5 runs: from 8 s to 11 s (both of those: 12 atoms) on 4 vCPUs (AMD EPYC), summing to 46 s.", "VASP, LAK relaxation, 5 runs (spin-polarised): from 4.6 min (12 atoms, 32 k-points, 3 steps) to 35 min (12 atoms, 5×5×5 k-mesh, 12 steps) on 16 vCPUs, summing to 76 min.", "VASP, LAK single point with band energies (12 atoms, 96 k-points, bands at 208 k-points, spin-polarised): 31 min on 16 vCPUs (AMD EPYC).", "Together these used 40 vCPU-hours."]}}